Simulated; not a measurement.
{"formula": "La2Cu4AuGa3", "space_group": "P-4m2", "property": "optical response and colour of a metal", "method": {"name": "r²SCAN", "program": "dft", "known_error": "In our tests on 21 metals, its reflectance near 633 nm missed the measured one by 4 percentage points in the median, but by 19 to 28 in copper, TiN and AuAl₂, and in an earlier test by 38 in VN."}, "notes": ["The spectrum is that of independent particles, without local fields or spin–orbit coupling. The free electrons' damping isn't calculated, but taken as 0.1 eV. The transitions between bands are smeared by 0.1 eV, and their lifetimes, which would smooth peaks and dips, are left out.", "A reflectance is a flat surface's at normal incidence, and the colour is that of its mirror reflection in daylight. They and ε are means over polarisations. The film is free-standing and has that mean ε, and the sunlight is AM1.5G. The sphere is far smaller than the wavelength, and a value for a range is a mean over photon energy.", "r²SCAN puts the filled d bands of Cu too high, so any transitions from them begin too low, in a true metal by some tenths of an eV. r²SCAN misplaces the f levels of La, so the transitions from or to them are unreliable.", "The lowest plasmon is taken as the first energy at which ε₁ rises through zero with an ε₂ under 2, or under 5 if that zero is sharp. The strongest peak of energy loss can lie far higher. Over 8 eV ε₁ often grazes zero, so the plasmon can be many eV wide, and another zero could have counted. Its energy hasn't been tested against measurement."], "values": {"unscreened_plasma_energy_of_free_electrons_eV": 4.29, "least_unscreened_plasma_energy_over_polarisations_eV": 3.47, "polarisation_of_plasmon_and_onset": "across c", "lowest_plasmon_eV": 12.73, "interband_onset_eV": null, "reflectance_percent": {"450 nm": 52, "550 nm": 54, "633 nm": 66, "650 nm": 65}, "permittivity_at_633_nm": {"ε1": -9.3, "ε2": 15}, "interband_ε2": {"0.5 eV": 106, "0.75 eV": 53, "1 eV": 32, "1.25 eV": 26, "1.5 eV": 19, "2 eV": 14, "3 eV": 7.5, "5 eV": 7.2}, "plasmonic_quality_−ε1/ε2_at_633_nm": 0.62, "colour_CIELAB": {"L*": 80, "a*": 7, "b*": 5, "C*": 9}, "sunlight_absorbed_by_an_opaque_piece_percent": 35, "daylight_through_a_10_nm_film_percent": 35, "width_of_hyperbolic_range_eV": 0.0, "absorption_of_a_small_sphere_in_water_um2_per_um3": {"400 to 700 nm": 25, "700 to 1350 nm": 5.0}, "mean_interband_ε2_from_800_to_2500_nm": 41}, "structure": {"cell": {"a": 4.346, "c": 9.871}, "sites": [["La", "2g", 0, 0.5, 0.2469], ["Cu", "1a", 0, 0, 0], ["Cu", "1b", 0.5, 0.5, 0], ["Cu", "2g", 0, 0.5, 0.6357], ["Au", "1c", 0.5, 0.5, 0.5], ["Ga", "1d", 0, 0, 0.5], ["Ga", "2g", 0, 0.5, 0.8808]], "relaxed_in": "r²SCAN", "starting_structure": "a calculated one from the Alexandria database"}, "ground_state": {"method": "r²SCAN", "program": "dft", "energy_above_hull_meV_per_atom": 65, "magnetic_order": "none"}, "notes_on_the_results": {"notes": ["The free electrons' plasma energy is 4.29 eV (4.6 across c and 3.5 along c). The plasmon is given for light polarised across c, where the crystal conducts best. That polarisation's ε₁ first rises through zero at 3.28 eV, but with an ε₂ of 6.5 that is too damped to count as a plasmon. The lowest zero that is sharp, or has little loss, is the plasmon at 12.73 eV.", "Up to 8 eV, the mean ε₂ of the transitions between bands has a local peak of 9.6 at 4.1 eV. For light polarised across c, the ε₂ of the transitions between bands is already over 1 at 0.3 eV, the lowest energy that is looked at, so no onset is given. A clear window, in which it stays under 1 just above the plasmon, is looked for only where the plasmon lies under 5 eV.", "At 633 nm, depending on the polarisation, it reflects 64% across c and 69% along c, a contrast of 5 points.", "Between 0.5 and 5 eV, a small sphere of it in water absorbs with its most prominent peak at 3.10 eV, where its cross-section for each volume is 44 μm² per μm³ and ε is −2.1 + 6.4i for the polarisation that absorbs most. By 5 eV that cross-section has risen further, to 67. The sphere's plasmon needs ε₁ near −3.5 and a small ε₂.", "From 5.04 eV to 5.20 eV, ε₁ is negative for one polarisation and positive for another, and that is the widest of several such stretches. But to count as hyperbolic it has to be larger in size than ε₂ in both, and no such range is 0.05 eV wide. Within that stretch it comes nearest at 5.12 eV, where ε is −2.3 + 7.2i across c and 0.40 + 7.3i along c."]}, "run_times": {"this_property": ["r²SCAN single point with independent-particle optics (10 atoms, 294 k-points, 147-point k-mesh for the optics, 160 bands, k·p interpolation between the k-points): 2.4 min on 4 vCPUs (Intel Xeon)."]}}